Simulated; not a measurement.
{"formula": "Ga2Ti7O6", "space_group": "C2/m", "property": "surface energy and work function", "of": {"face": "(0 1 0)", "termination": "Ga2Ti7O6, with Ga2Ti7O6 at 1.48 Å beneath it as cut"}, "method": {"name": "r²SCAN on a slab", "program": "dft", "known_error": "In our r²SCAN tests, work functions were 0.2 eV too low on average and up to 0.7 (37 faces of 16 crystals), and five elements' mean surface energies within 21% of measurement; compounds' are untested."}, "notes": ["The surface stress is rough: in our test on one face of a metal, it went from 0.8 to 1.9 N/m with the mesh and the thickness.", "The cut breaks 28.4 Ti–Ti (2.96 to 3.30 Å), 13.4 Ti–O (2.01 to 2.16 Å), 10.0 Ga–Ti (2.68 to 2.72 Å) and 3.3 Ga–Ga (2.96 Å) bonds per nm², for the two new faces together.", "The slab is bare and stoichiometric. A learned potential (PET-OMat) chose its cut and starting positions, from which r²SCAN relaxed it. A reconstruction may have been missed, and no other thickness was tried."], "values": {"surface_energy_J_per_m2": 1.83, "work_function_eV": 3.36, "tensile_surface_stress_averaged_over_directions_N_per_m": 1.2, "outer_atoms_move_out_from_slab_middle_A": {"Ti": {"least": -0.26, "greatest": 0.01}, "O": {"least": -0.24, "greatest": 0.17}, "Ga": 0.12}}, "structure": {"cell": {"a": 17.242, "b": 2.964, "c": 7.214, "beta": 105.86}, "sites": [["Ga", "4i", 0.0619, 0, 0.6874], ["Ti", "2a", 0, 0, 0], ["Ti", "4i", 0.2101, 0, 0.6542], ["Ti", "4i", 0.3385, 0, 0.0394], ["Ti", "4i", 0.4259, 0, 0.6195], ["O", "4i", 0.2343, 0, 0.1475], ["O", "4i", 0.3108, 0, 0.5414], ["O", "4i", 0.4193, 0, 0.883]], "relaxed_in": "r²SCAN", "starting_structure": "a calculated one from the Open Quantum Materials Database", "slab": {"atoms": 120, "thickness_A": 11.9, "surface_cell": {"a": 7.21, "b": 16.77, "gamma": 81.4}}}, "ground_state": {"method": "r²SCAN", "program": "dft", "energy_above_hull_meV_per_atom": 0, "magnetic_order": "none"}, "run_times": {"this_property": ["The learned potential PET-OMat, first guess at the structure, which DFT may not use (15 atoms): 12 s on 4 vCPUs (AMD EPYC).", "The learned potential PET-OMat, screening and relaxations of candidate slabs, 5 runs: from 10 s (at most 112 atoms) to 2.7 min (at most 112 atoms, 14 faces) on 16 vCPUs, summing to 6.3 min.", "r²SCAN relaxation in a fixed cell, 3 runs (cell with vacuum): from 4.0 min (30 atoms, 52 k-points, 5 steps) to 46 min (120 atoms, 15 k-points, 10 steps) on 16 vCPUs, summing to 55 min.", "r²SCAN single point, 5 runs: from 23 s (30 atoms, 152 k-points, cell with vacuum) to 2.7 min (15 atoms, 1,408 k-points) on 16 vCPUs, summing to 6.7 min.", "r²SCAN single point (120 atoms, 32 k-points, cell with vacuum): 3.4 min on 32 vCPUs (AMD EPYC).", "Together these used 20 vCPU-hours.", "These runs were for 3 cuts of its faces together."]}}